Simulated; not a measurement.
{"reaction": "SnCl2(NH2)2 → SnCl(NH2)2 + Cl", "what": "Loss of Cl from diamidodichlorotin as a radical, in the gas", "ligands": {"NH2": "amido"}, "about": "Each species is calculated as one uncharged molecule in vacuum, in its lowest form found, whatever its form in a real solid, liquid or vapour. Molecules are chosen to fill series, and some have never been made.", "series": ["Loss of Cl from MCl2(NH2)2 as a radical, in the gas", "Loss of X from Sn(NH2)2X2 as a radical, in the gas", "Loss of Cl from SnCl2Z2 as a radical, in the gas", "Loss of Cl from SnClₙ(NH2)₄₋ₙ as a radical, in the gas"], "method": {"program": "The DFT code, in Gaussian basis sets, with all electrons and scalar relativity (X2C).", "structures": "Shapes, conformers and spins were searched with the learned potential OrbMol-v2. The lowest few of each spin were then relaxed in PBE0-D3(BJ), which also gave the harmonic vibrations. That used x2c-TZVPPall on C and H, and the energies' basis on other atoms.", "energies": "Single points on those structures, each with a search for lower electronic states, in x2c-TZVPPall (quadruple zeta from K on) with added diffuse functions, and with no counterpoise correction. Open shells are unrestricted, and so is a singlet where that lowers it. Each species has the spin that is lowest in ωB97M-V, which is the main method. ωB97M(2) is a double hybrid.", "CCSD(T)": "On restricted Hartree–Fock orbitals, in x2c-TZVPPall, plus MP2's change on going to x2c-QZVPPall with added diffuse functions. Hf to Hg instead have cc-pwCVTZ-PP and cc-pwCVQZ-PP, with core potentials. The valence is correlated, with any shells just under it, and the rest is frozen. It isn't extrapolated to a complete basis.", "thermal_terms": "An ideal gas at 1 bar, of rigid rotors with PBE0-D3(BJ)'s unscaled harmonic vibrations. The entropy of modes under about 100 cm⁻¹ is damped by Grimme's formula. Only one conformer counts, so entropies and free energies of floppy molecules are rough. All the methods share these terms, and the spin–orbit shift.", "charges_and_bond_orders": "Intrinsic charges and spin populations come from the DFT code's own form of intrinsic atomic orbitals, and bond orders are Wiberg–Mayer indices in similar orbitals.", "spin_orbit_coupling": "Its shift is that of self-consistent two-component PBE0, in a triple-zeta basis with spin–orbit core potentials on heavy atoms. A light degenerate radical has its first-order lowering instead, and a free F, Cl or Br atom has its hydride's shift plus that lowering (an atom's from the DFT code's built-in PBE atom)."}, "check_against_measurements": "On 36 measured main-group bond enthalpies (nearly all to H, halogens or alkyls, and none of them to Ga or In), ωB97M-V is off by a mean of 10 kJ/mol (3.1%), and passes the marks that were set beforehand. Its changes between like molecules are 18% off, and 40 of the 40 clear ones have the right sign. The other methods' mean errors are PBE0-D3(BJ) 4.7% on 39, r²SCAN-D4 5.4% on 39, ωB97M(2) 3.3%, CCSD(T) 3.3% on 38. Cases that the two ωB97M functionals were probably fitted to don't count for those.", "check_of_the_search": "Of 139 random reactions that were searched again, with 2.5 times the effort and other random starts, 0 of 263 species and 2 of 32 saddles came out over 4 kJ/mol lower. The largest fall in a barrier was 41 kJ/mol (13%). The reaction enthalpies moved by a mean of 0.1 kJ/mol (0.04%). That leaves out 1 whose repeat hadn't ended.", "products_less_reactants": {"enthalpy_at_298_K_kJ_per_mol": {"ωB97M-V": 372.0, "PBE0-D3(BJ)": 362.5, "r²SCAN-D4": 356.6, "ωB97M(2)": 374.0, "CCSD(T)": 367.7}, "agreement": "The 5 values agree on its sign. They span 17 kJ/mol, or 5% of ωB97M-V's.", "its_parts_kJ_per_mol": {"ωB97M-V electronic energy": 380.1, "spin–orbit shift": -3.8, "PBE0-D3(BJ) zero-point energy": -6.9, "heating to 298 K": 2.6}, "PBE0-D3(BJ)_entropy_at_298_K_J_per_mol_K": 145, "ωB97M-V_Gibbs_energy_at_1_bar_kJ_per_mol": {"298 K": 329, "500 K": 299, "700 K": 270}, "D3(BJ)_dispersion's_part_of_PBE0's_value_kJ_per_mol": 6.2}, "the_broken_bond_in_PBE0-D3(BJ)": {"ligand": "Cl", "distances_Å": {"Sn–Cl": 2.324}, "bond_order": 0.79, "relaxed_force_constant_N_per_m": 219, "ligand's_intrinsic_charge_e": -0.39, "ligand's_Bader_charge_e": -0.59, "electronic_energy_to_part_the_unrelaxed_fragments_kJ_per_mol": 383, "their_relaxation_afterwards_kJ_per_mol": {"the rest": -14, "the ligand": 0}}, "ceilings_on_the_rate": {"method": "A rough ceiling, as no path was searched: the equilibrium constant, times the rate at which the two products would rejoin if every collision of hard spheres 5 Å across did so, and at most kT/h. A barrier to rejoining, a change of spin or the need to line up makes the real rate lower, perhaps by powers of ten. It's the forward rate alone, in the high-pressure limit, so a small molecule at a reactor's pressure can be far slower, and a surface far faster. The rates aren't checked against measurements, and an error of 10 kJ/mol changes one 8-fold at 300 °C. The methods share their entropies, whose error can be tenfold too, and isn't in the spread.", "200 °C": {"log10_of_the_rate_per_s": {"ωB97M-V": -23.6, "PBE0-D3(BJ)": -22.6, "r²SCAN-D4": -21.9, "ωB97M(2)": -23.8, "CCSD(T)": -23.1}, "spread_across_methods_in_powers_of_ten": 1.9, "in_ωB97M-V": {"set_by": "the products' parting", "ΔH_kJ_per_mol": 372, "log10_of_the_prefactor_of_exp(−ΔH/RT)_per_s": 17.5}}, "300 °C": {"log10_of_the_rate_per_s": {"ωB97M-V": -16.5, "PBE0-D3(BJ)": -15.6, "r²SCAN-D4": -15.1, "ωB97M(2)": -16.7, "CCSD(T)": -16.1}, "spread_across_methods_in_powers_of_ten": 1.6, "in_ωB97M-V": {"set_by": "the products' parting", "ΔH_kJ_per_mol": 372, "log10_of_the_prefactor_of_exp(−ΔH/RT)_per_s": 17.4}}, "400 °C": {"log10_of_the_rate_per_s": {"ωB97M-V": -11.5, "PBE0-D3(BJ)": -10.8, "r²SCAN-D4": -10.3, "ωB97M(2)": -11.7, "CCSD(T)": -11.2}, "spread_across_methods_in_powers_of_ten": 1.4, "in_ωB97M-V": {"set_by": "the products' parting", "ΔH_kJ_per_mol": 372, "log10_of_the_prefactor_of_exp(−ΔH/RT)_per_s": 17.4}}}, "species": [{"species": "SnCl2(NH2)2", "name": "diamidodichlorotin", "formula": "H4Cl2N2Sn", "spin": "singlet", "starts_relaxed": {"by the learned potential": 32, "by DFT, until clearly higher": 2}, "in_PBE0-D3(BJ)": {"bonds_to_the_centre": [{"ligand": "Cl", "count": 2, "distances_Å": {"Sn–Cl": 2.324}, "bond_order": 0.79, "relaxed_force_constant_N_per_m": 219, "ligand's_intrinsic_charge_e": -0.39}, {"ligand": "NH2", "count": 2, "distances_Å": {"Sn–N": 1.999}, "bond_order": 0.87, "relaxed_force_constant_N_per_m": 286, "ligand's_intrinsic_charge_e": -0.33}], "angles_degrees": {"Cl–Sn–Cl": [107], "Cl–Sn–N": [105, 116], "N–Sn–N": [109]}, "centre's_charge_e": {"intrinsic": 1.44, "Bader": 2.12}, "dipole_moment_D": 1.75, "highest_filled_level_eV": -8.18, "orbital_gap_eV": 6.44, "zero_point_energy_kJ_per_mol": 140.3, "entropy_at_298_K_J_per_mol_K": 394, "strongest_harmonic_infrared_bands_[cm⁻¹,km/mol]": [[376, 75], [559, 287], [667, 58], [3549, 51], [3648, 52]], "atoms_Å": "Sn 0.000 0.000 0.000; Cl 0.432 1.423 -1.785; Cl -0.772 1.328 1.743; N 1.581 -0.963 0.754; H 2.183 -0.359 1.298; H 2.142 -1.421 0.048; N -1.296 -1.339 -0.721; H -1.753 -1.882 0.001; H -2.010 -0.918 -1.302"}}, {"species": "SnCl(NH2)2", "name": "diamidochlorotin", "formula": "H4ClN2Sn", "spin": "doublet", "⟨S²⟩_in_ωB97M-V": 0.76, "starts_relaxed": {"by the learned potential": 32, "by DFT, until clearly higher": 5}, "in_PBE0-D3(BJ)": {"bonds_to_the_centre": [{"ligand": "Cl", "count": 1, "distances_Å": {"Sn–Cl": 2.36}, "bond_order": 0.83, "relaxed_force_constant_N_per_m": 190, "ligand's_intrinsic_charge_e": -0.41}, {"ligand": "NH2", "count": 2, "distances_Å": {"Sn–N": 2.048}, "bond_order": 0.92, "relaxed_force_constant_N_per_m": 212, "ligand's_intrinsic_charge_e": -0.3}], "angles_degrees": {"Cl–Sn–N": [103], "N–Sn–N": [105]}, "centre's_charge_e": {"intrinsic": 1.02, "Bader": 1.5}, "centre's_intrinsic_spin_population": 0.48, "dipole_moment_D": 3.68, "highest_filled_level_eV": -6.25, "orbital_gap_eV": 2.71, "zero_point_energy_kJ_per_mol": 133.4, "entropy_at_298_K_J_per_mol_K": 374, "strongest_harmonic_infrared_bands_[cm⁻¹,km/mol]": [[344, 62], [511, 51], [535, 60], [645, 157], [3522, 56]], "atoms_Å": "Sn 0.000 0.000 0.000; Cl 0.207 -2.126 1.004; N 1.846 0.288 -0.839; H 2.033 -0.349 -1.605; H 1.985 1.230 -1.188; N -0.060 1.258 1.613; H -0.496 0.804 2.409; H -0.569 2.118 1.444"}}, {"species": "Cl", "name": "chlorine atom", "formula": "Cl", "smiles": "[Cl]", "spin": "doublet", "⟨S²⟩_in_ωB97M-V": 0.752}], "run_times": ["search over shapes, conformers and spins, with the learned potential OrbMol-v2, 2 runs (8 to 9 atoms): 52 to 56 s each on 4 vCPUs (AMD EPYC).", "PBE0-D3(BJ) relaxations and vibrations, in the DFT code, 3 runs (1 to 9 atoms): 5 to 752 s each on 4 vCPUs (AMD EPYC, Intel Xeon).", "single points in four functionals, with PBE0's charges and bond orders, in the DFT code, 3 runs (1 to 9 atoms): 7 to 96 s each on 4 vCPUs (AMD EPYC, Intel Xeon).", "PBE0 single points without and with spin–orbit coupling, in the DFT code, 3 runs (2 to 9 atoms): 3 to 31 s each on 4 vCPUs (AMD EPYC).", "CCSD(T) in a triple-zeta basis, and MP2 in a quadruple-zeta one, in the DFT code (9 atoms): 35 s on 16 vCPUs (AMD EPYC).", "CCSD(T) in a triple-zeta basis, and MP2 in a quadruple-zeta one, in the DFT code (8 atoms): 133 s on 8 vCPUs (AMD EPYC).", "CCSD(T) in a triple-zeta basis, and MP2 in a quadruple-zeta one, in the DFT code (1 atoms): 4 s on 4 vCPUs (AMD EPYC).", "PBE0-D3(BJ) single points of the two unrelaxed fragments, in the DFT code (8 atoms): 6 s on 4 vCPUs (AMD EPYC)."]}